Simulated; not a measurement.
{"formula": "Ba2Ag4Sn3Ge", "space_group": "P-4m2", "property": "band gap", "method": {"name": "HSE06, without phonons or spin–orbit coupling", "program": "dft", "known_error": "In our tests HSE06 closed several narrow gaps, of up to 0.3 eV, and an optical one of 0.75 eV. A zero can also be false where the real crystal has a lower symmetry."}, "values": {"band_gap_eV": 0.0, "band_gap_with_spin_orbit_eV": null}, "structure": {"cell": {"a": 4.792, "c": 11.357}, "sites": [["Ba", "2g", 0, 0.5, 0.2523], ["Ag", "1a", 0, 0, 0], ["Ag", "1b", 0.5, 0.5, 0], ["Ag", "2g", 0, 0.5, 0.6257], ["Sn", "1c", 0.5, 0.5, 0.5], ["Sn", "2g", 0, 0.5, 0.8719], ["Ge", "1d", 0, 0, 0.5]], "relaxed_in": "r²SCAN", "starting_structure": "a calculated one from the Alexandria database"}, "ground_state": {"method": "r²SCAN", "program": "dft", "energy_above_hull_meV_per_atom": 57, "band_gap_eV": 0.0, "band_gap_with_spin_orbit_eV": 0.0, "magnetic_order": "none"}, "notes_on_the_results": {"notes": ["HSE06 with spin–orbit coupling wasn't run, since so plain a metal would have no gap with it either."]}, "run_times": {"this_property": ["HSE06 single point with band energies (10 atoms, 64 k-points, bands at 7 k-points): 55 s on 16 vCPUs (Intel Xeon)."]}}